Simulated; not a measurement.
{"formula": "RbClO3", "space_group": "R3m", "property": "a first look at the phonon spectrum and its stability", "method": {"name": "harmonic phonons in a learned potential, starting from the crystal as relaxed in r²SCAN", "program": "the learned potential PET-OMat", "settings": {"potential": "PET-OMat"}, "run_in": "PET-OMat", "by_quantity": ["standard entropy: PET-OMat, harmonic, on a structure that the potential relaxed and DFT didn't, at 298 K", "heat capacity: PET-OMat, harmonic, at constant volume, on a structure that the potential relaxed and DFT didn't, at 298 K", "highest phonon at Γ without LO–TO splitting: PET-OMat, harmonic, on a structure that the potential relaxed and DFT didn't"], "in_general": "The potential, and not DFT, relaxes the crystal. Force constants come from moving each atom in a supercell. A potential has no electric fields or spins, so the LO–TO splitting is missing. In PET-MAD, 14 of 217 non-magnetic crystals known at room temperature have imaginary modes, and nine in ten of the stable ones' entropies lie within 8% of measured ones (CRC Handbook; Robie and Hemingway, 1995). The potential gives the forces, and no DFT is run. Our own scripts relax the crystal, and find the force constants and frequencies at the calculated wavevectors. phonopy interpolates, and the scripts sum over its modes."}, "notes": ["Dispersion: every mode's frequency in cm⁻¹ along three lines from Γ, in the reciprocal axes of the conventional cell, up to the wave that doubles the primitive cell. A point with * is interpolated."], "caution": "Some of these results are doubtful; see the notes after them.", "structure": {"cell": {"a": 6.077, "c": 8.113}, "sites": [["Rb", "3a", 0, 0, 0], ["Cl", "3a", 0, 0, 0.4665], ["O", "9b", 0.1314, 0.8686, 0.3961]], "relaxed_in": "r²SCAN", "starting_structure": "a measured one from the Crystallography Open Database"}, "values": {"has_no_imaginary_phonon_by_a_learned_potential": true, "lowest_optical_phonon_at_Γ_(negative_if_imaginary)_by_a_learned_potential_in_cm⁻¹": 75, "highest_phonon_at_Γ_without_the_LO_shift_by_a_learned_potential_in_cm⁻¹": 883, "lowest_phonon_among_the_waves_that_double_the_cell_(negative_if_imaginary)_by_a_learned_potential_in_cm⁻¹": 39, "most_imaginary_phonon_(negative_or_0_if_there_is_none)_by_a_learned_potential_in_cm⁻¹": 0, "top_of_the_phonon_spectrum_by_a_learned_potential_in_cm⁻¹": 943, "mean_phonon_frequency_by_a_learned_potential_in_cm⁻¹": 327, "ratio_of_the_lowest_phonon_gap's_upper_edge_to_its_lower_(1_if_there_is_no_gap)_by_a_learned_potential": 3.59, "zero-point_energy_by_a_learned_potential_in_meV_per_atom": 60.8, "vibrational_entropy_at_298_K_by_a_learned_potential_in_J/(K·mol_of_atoms)": 32.0, "harmonic_heat_capacity_at_298_K_by_a_learned_potential_in_J/(K·mol_of_atoms)": 19.2}, "notes_on_the_results": {"notes": ["Harmonic phonons in the learned potential PET-OMat, which learned PBE, from moving each atom in a supercell at least 15 Å across. The potential itself relaxed the crystal, to 20.06 Å³ per atom (16% more than in r²SCAN, with c 19% longer), and every value here is for that structure, which DFT didn't relax. The potential has no electric fields, so a polar insulator's LO–TO splitting is missing, and the top of its spectrum may be too low.", "Structure as PET-OMat, and not DFT, relaxed it: {\"group\": \"R3m\", \"cell\": {\"a\": 5.999, \"c\": 9.652}, \"sites\": [[\"Rb\", \"3a\", 0, 0, 0], [\"Cl\", \"3a\", 0, 0, 0.4955], [\"O\", \"9b\", 0.1348, 0.8652, 0.4372]]} Neighbours: Rb has 9 O (3 at 3.03 and 6 at 3.18 Å). Cl has 3 O at 1.51 Å. O has 1 Cl at 1.51 Å and 3 Rb (1 at 3.03 and 2 at 3.18 Å).", "Stability: no mode is imaginary at the wavevectors that were calculated. Between them the interpolation dips to 9i cm⁻¹ in a few modes, which is probably its own error.", "At Γ the optical modes are at 75, 80, 89 (×2), 116 (×2), 449 (×2), 575, 880 and 883 (×2) cm⁻¹. The whole spectrum's top is 943 cm⁻¹.", "On the zone's boundary, where a wave doubles the cell, the lowest mode at each point is 39 cm⁻¹ at q = (0, 1/2, 1), 47 cm⁻¹ at q = (1/2, 0, 1/2) and 61 cm⁻¹ at q = (0, 0, 3/2). The softest has 70% of its kinetic energy on Rb, 18% on O and 12% on Cl. Rb moves furthest. Here q is in the reciprocal axes of the conventional cell.", "Branches, with each element's share of their kinetic energy: 9 from 0 to 125 cm⁻¹ (51% O, 33% Rb, 16% Cl); 2 from 449 to 456 cm⁻¹ (88% O, 12% Cl); 1 from 575 to 580 cm⁻¹ (72% O, 28% Cl); 3 from 873 to 943 cm⁻¹ (64% O, 36% Cl). The widest gap between them spans 324 cm⁻¹. The lowest gap runs from 125 to 449 cm⁻¹, and the frequency of its upper edge is 3.59 times that of its lower edge.", "The mean frequency is 327 cm⁻¹. By element it is 66 for Rb, 453 for Cl and 372 for O. At 298 K the root-mean-square displacement along one axis, averaged over all directions, is 0.216 Å for Rb, 0.198 Å for Cl and 0.239 Å for O. No displacement here counts as a value, and each may be far off, since they rest on the longest waves, which the interpolation makes too soft.", "The zero-point energy is 60.8 meV per atom, and the vibrational free energy, with it, is 4 meV per atom at 298 K, −121 at 600 K and −342 at 1000 K. At 298 K the entropy is 32.0 and the heat capacity at constant volume 19.2 J/(K·mol of atoms), which is 77% of 3R. These leave out anharmonicity, thermal expansion and any part of the electrons or spins.", "Along (ζ, 0, 0), ζ = 0: 0 (×3), 75, 80, 89 (×2), 116 (×2), 449 (×2), 575, 880, 883 (×2); ζ = 3/8*: 41, 42, 68, 75, 81, 89, 100, 115, 123, 450, 454, 575, 877, 886, 936; ζ = 3/4: 44, 63, 71, 74, 80, 90, 96, 108, 118, 451, 454, 578, 878, 891, 915; ζ = 9/8*: 51, 53, 66, 72, 85, 85, 101, 101, 118, 452, 453, 579, 879, 899, 899; ζ = 3/2: 39, 47, 66, 75, 89, 94, 102, 102, 123, 453, 455, 576, 874, 903, 907.", "Along (ζ, ζ, 0), ζ = 0: as above; ζ = 1/6*: 27, 38, 57, 74, 80, 90, 101, 115, 123, 450, 452, 575, 876, 886, 926; ζ = 1/4: 42, 51, 68, 78, 83, 92, 96, 114, 123, 450, 454, 576, 876, 889, 939; ζ = 1/3*: 47, 55, 72, 79, 82, 93, 98, 110, 120, 451, 455, 576, 875, 892, 933; ζ = 1/2: 39, 47, 66, 75, 89, 94, 102, 102, 123, 453, 455, 576, 874, 903, 907.", "Along (0, 0, ζ), ζ = 0: as above; ζ = 3/8*: 22 (×2), 26, 72, 88 (×2), 94, 114 (×2), 450 (×2), 577, 880, 887 (×2); ζ = 3/4*: 43 (×2), 52, 68, 85 (×2), 108 (×2), 109, 452 (×2), 580, 881, 894 (×2); ζ = 9/8*: 62 (×2), 63, 72, 81 (×2), 102 (×2), 113, 453 (×2), 580, 881, 899 (×2); ζ = 3/2: 61, 70 (×2), 78 (×2), 79, 102 (×2), 113, 453 (×2), 579, 879, 901 (×2)."], "on_the_method": {"caveats": ["Stability: no mode is imaginary at the wavevectors that were calculated. Between them the interpolation dips to 9i cm⁻¹ in a few modes, which is probably its own error."]}}, "run_times": {"this_calculation": ["The learned potential PET-OMat, relaxation, and finite-displacement phonons in a supercell (160 atoms, 30 displacements): 20 s on 4 vCPUs (Intel Xeon).", "phonopy, phonon spectrum and thermal properties from given force constants (5 atoms): 2 s on 4 vCPUs (Intel Xeon).", "phonopy, phonon dispersion from given force constants (5 atoms): 2 s on 4 vCPUs (Intel Xeon).", "Together these used 96 vCPU-seconds."]}}